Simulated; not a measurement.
{"material": "amorphous SiO₂/largely crystalline HfO₂ with an oxide layer of 75% Ta and 25% Pr", "family": "dipole layers between amorphous silica and largely crystalline hafnia", "design": {"dopant": "Pr", "codopant": "Ta", "share": 75}, "added_cations_1e14_per_cm2": {"Pr": 1.81, "Ta": 5.44}, "method": "Learned potentials made this structure. NEP89 quenched the two films, and PET-MAD relaxed them, and then, with every mass set to 25 u, melted the middle of the stack at 5000 K, held it at 3200 K for 4.5 ps, cooled it to 1400 K in 9 ps and then to 100 K, and relaxed it. r²SCAN in our DFT code at 500 eV (PAW, Γ point, dipole correction) then relaxed it for up to 12 steps, towards 0.12 eV/Å. Atoms tagged 0 stayed where the potentials put them, and those tagged 2 moved as one body. The undoped stacks' and crystalline oxides' values were calculated beforehand in our DFT code, with the same PAW files. A threshold shift is the vacuum step of a blank, which is the same stack with a layer of HfO₂, less this stack's. The learned potential is poor for open 4f shells, so it melted La in place of Pr, and only the DFT relaxation tells the two apart. There Pr is trivalent, with its 4f electrons held in the core, so their levels are left out of the gap.", "check_against_measurements": "This method missed its check: for six elements, differences between mean shifts were 0.32 V off, where 0.25 was allowed and predicting no change gives 0.44. That supports a large change's direction, and not its size. The other quantities are unchecked. No measured shift was compared for Pr.", "limits": "There is no silicon channel, gate metal or fixed charge, and the layer was put at the interface by hand. The potentials have no explicit long-range electrostatics. PET-MAD's energies favour large dipoles more than r²SCAN's do, so it probably exaggerates differences between layers. The slab's free faces can set its gap. The melt's height is fixed by an assumed volume for each oxide, which the added thickness mostly repeats.", "note": "This is one small glass. Its step scatters from glass to glass by 0.6 to 1.2 V, depending on the layer, so only the mean of many is a prediction. A state's shares are as our DFT code divides it among the atoms, and another division would give other shares.", "caution": "Some of these results are doubtful; see the notes after them.", "zero_of_the_shifts": "The blank only adds HfO₂ to HfO₂, which should shift nothing, yet its vacuum step lies 0.26 ± 0.05 V from that of the stack with no layer, for an unknown cause. So the zero of these shifts is unsure by about that much, and those from the blank were mostly more negative than the measured ones. This layer's mean shift is negative from the blank and positive from the stack with no layer, so the calculation doesn't show which way it moves a threshold.", "threshold_shift_of_all_cells_V": {"mean": -0.26, "standard_error": 0.074, "cells": 127, "mean_from_the_stack_with_no_layer": 0.009}, "r2SCAN": {"vacuum_step_hafnia_less_silica_eV": -0.897, "slab_gap_eV": 4.213, "highest_filled_state_shares": {"O": 0.96, "Si": 0.0, "Hf": 0.02, "Ta": 0.02, "Pr": 0.0}, "lowest_empty_state_shares": {"O": 0.36, "Si": 0.0, "Hf": 0.15, "Ta": 0.47, "Pr": 0.03}, "threshold_shift_V": -0.498, "largest_force_left_eV_per_angstrom": 0.089, "dopants": {"Pr": {"effective_coordination_number": 5.59, "oxygen_bond_angstrom": 2.401, "share_of_its_oxygens_on_Si": 0.15, "share_of_its_oxygens_on_Hf": 0.62}, "Ta": {"effective_coordination_number": 4.92, "oxygen_bond_angstrom": 1.941, "share_of_its_oxygens_on_Si": 0.12, "share_of_its_oxygens_on_Hf": 0.6}}, "Si_O_Si_bridges": 45, "oxygens_on_one_Si": 6, "O_O_bonds": 0}, "structure_from_the_learned_potentials": {"cell_angstrom": [10.5, 10.5, 30.0], "elements": "O O Si O Si O O O O O Si Si O O O O O O O Si O O Si O O O O O Si O O O O Si O Si O Si O O Si O O O Si O O O Si O Si Si Si Si Si O O O O O O O O O Si Si Si Si O Si O Si O O O Hf O O O O O O O Hf Hf O O O O O Hf Hf O O O O O O Hf Hf O O Hf O Hf O O Hf Hf O Hf Hf O O Hf O Hf O O Hf O O O O O O Hf O Hf O O Hf O O O Hf O Hf Hf O O Hf Hf O O Ta O O Ta Ta O O O Ta O O O O O O Ta Ta O Pr O O O O Pr O", "tags": "11101100100001111100010011001010101110101001101101000000001100000111111121221212111222211121221111211111122112211222122221212222112211121122211211111111111111111111111111", "positions_angstrom": [[2.32, 3.629, 12.127], [10.215, 4.66, 9.712], [1.306, 0.689, 9.49], [2.556, 7.418, 8.896], [2.33, 2.03, 12.111], [8.132, 1.748, 13.734], [2.048, 0.667, 8.069], [3.734, 3.728, 6.135], [1.33, 9.636, 10.009], [0.396, 8.59, 7.851], [4.088, 7.032, 8.545], [5.14, 9.681, 7.016], [4.251, 5.845, 7.458], [3.728, 1.564, 12.743], [7.346, 8.548, 13.157], [8.111, 4.061, 12.465], [0.17, 7.319, 10.036], [0.744, 5.703, 11.904], [7.866, 5.01, 7.746], [4.957, 4.532, 6.82], [5.914, 10.472, 8.218], [8.313, 10.449, 9.29], [1.022, 4.642, 8.709], [4.654, 8.32, 7.755], [8.539, 1.858, 11.067], [6.55, 9.139, 10.566], [7.579, 8.41, 8.047], [7.849, 2.363, 8.485], [7.779, 2.484, 12.33], [9.134, 9.117, 5.974], [10.334, 10.352, 15.092], [1.551, 3.405, 7.797], [7.085, 4.306, 10.095], [1.189, 8.236, 9.199], [2.776, 2.304, 15.412], [10.14, 5.975, 10.725], [4.895, 8.061, 12.208], [7.139, 3.821, 8.565], [3.398, 5.987, 11.903], [9.204, 5.132, 5.603], [2.175, 5.055, 11.443], [6.347, 9.361, 5.941], [3.873, 10.435, 6.343], [2.214, 4.926, 9.799], [6.174, 9.066, 12.17], [7.524, 7.031, 5.86], [6.158, 2.385, 12.177], [2.142, 1.518, 10.594], [2.306, 0.413, 6.485], [5.712, 10.444, 12.845], [7.704, 5.474, 6.198], [7.001, 9.549, 9.041], [0.225, 5.644, 5.991], [2.143, 3.384, 6.255], [7.676, 8.526, 6.421], [5.615, 3.677, 8.036], [6.231, 4.824, 5.791], [2.024, 1.841, 5.752], [4.915, 6.707, 9.879], [10.372, 1.428, 9.282], [0.423, 7.21, 5.535], [0.58, 5.734, 7.584], [1.295, 9.807, 5.819], [1.266, 4.502, 5.426], [0.193, 8.676, 6.259], [4.818, 6.616, 11.499], [7.454, 5.114, 11.432], [8.768, 1.455, 9.517], [8.619, 6.215, 11.177], [7.962, 8.146, 14.618], [8.395, 1.331, 16.856], [5.259, 1.45, 13.149], [9.225, 6.855, 22.739], [1.848, 6.038, 18.842], [7.476, 9.608, 24.513], [5.728, 8.319, 24.133], [3.847, 0.268, 20.951], [2.23, 4.335, 22.549], [9.34, 5.887, 18.786], [3.979, 1.925, 24.572], [7.588, 3.058, 20.381], [9.127, 8.493, 18.326], [4.273, 4.703, 16.184], [9.232, 3.077, 24.137], [0.477, 0.491, 23.039], [5.733, 4.327, 22.553], [0.481, 1.925, 24.566], [6.598, 10.24, 18.482], [0.53, 10.437, 20.959], [7.603, 0.368, 20.877], [9.226, 8.32, 24.132], [6.509, 8.821, 17.029], [3.973, 9.61, 24.507], [7.477, 7.168, 24.56], [5.559, 1.699, 19.678], [4.411, 8.343, 20.242], [3.652, 3.037, 20.79], [6.087, 7.269, 18.17], [7.477, 5.736, 23.033], [9.732, 10.074, 17.071], [7.162, 8.373, 20.484], [0.562, 6.444, 16.556], [5.757, 9.945, 20.397], [0.856, 8.827, 17.182], [3.345, 1.595, 19.343], [3.974, 7.17, 24.559], [3.977, 4.365, 24.505], [2.288, 4.557, 20.272], [5.575, 3.637, 20.548], [0.473, 9.611, 24.504], [3.976, 5.738, 23.033], [9.028, 4.563, 20.301], [7.454, 5.678, 20.961], [7.481, 1.923, 24.574], [3.978, 0.491, 23.045], [0.479, 4.366, 24.501], [5.816, 6.827, 20.106], [5.731, 9.578, 22.555], [2.228, 6.858, 22.735], [5.732, 3.074, 24.14], [2.23, 1.606, 22.751], [7.904, 4.0, 15.474], [5.727, 6.852, 22.743], [0.437, 5.086, 20.918], [2.225, 9.581, 22.549], [9.23, 4.33, 22.55], [2.23, 3.077, 24.135], [5.73, 1.602, 22.758], [3.015, 9.57, 16.945], [6.93, 7.254, 15.533], [9.228, 1.606, 22.753], [7.479, 0.489, 23.046], [0.518, 8.075, 20.063], [1.517, 2.771, 19.307], [2.346, 10.142, 15.185], [2.226, 8.322, 24.129], [4.1, 5.587, 20.886], [7.594, 1.591, 18.916], [0.476, 5.74, 23.027], [7.482, 4.364, 24.508], [9.221, 9.581, 22.553], [9.19, 9.432, 20.322], [2.143, 9.199, 20.55], [0.478, 7.17, 24.555], [0.89, 0.998, 17.241], [4.25, 2.678, 16.54], [3.936, 0.984, 17.41], [9.401, 7.54, 14.363], [0.215, 7.076, 18.301], [1.123, 1.242, 14.977], [1.54, 4.143, 17.055], [9.299, 3.233, 18.576], [1.165, 1.467, 13.086], [7.497, 2.272, 15.48], [2.535, 10.145, 18.899], [6.104, 5.777, 12.008], [5.564, 1.929, 14.726], [8.066, 9.395, 15.77], [4.879, 9.348, 16.273], [9.288, 0.425, 18.977], [2.55, 5.729, 16.43], [0.387, 2.819, 17.589], [10.477, 2.639, 15.647], [6.531, 5.322, 16.887], [3.096, 7.497, 16.804], [3.787, 3.318, 18.243], [2.27, 5.992, 14.679], [6.23, 2.688, 17.039], [0.996, 7.986, 14.676], [5.884, 4.926, 19.102]]}, "structure_after_r2SCAN": {"cell_angstrom": [10.5, 10.5, 30.0], "elements": "O O Si O Si O O O O O Si Si O O O O O O O Si O O Si O O O O O Si O O O O Si O Si O Si O O Si O O O Si O O O Si O Si Si Si Si Si O O O O O O O O O Si Si Si Si O Si O Si O O O Hf O O O O O O O Hf Hf O O O O O Hf Hf O O O O O O Hf Hf O O Hf O Hf O O Hf Hf O Hf Hf O O Hf O Hf O O Hf O O O O O O Hf O Hf O O Hf O O O Hf O Hf Hf O O Hf Hf O O Ta O O Ta Ta O O O Ta O O O O O O Ta Ta O Pr O O O O Pr O", "tags": "11101100100001111100010011001010101110101001101101000000001100000111111121221212111222211121221111211111122112211222122221212222112211121122211211111111111111111111111111", "positions_angstrom": [[2.186, 3.521, 12.152], [10.206, 4.653, 9.699], [1.283, 0.676, 9.461], [2.556, 7.418, 8.896], [2.294, 1.926, 12.037], [8.094, 1.555, 13.586], [2.048, 0.667, 8.069], [3.734, 3.728, 6.135], [1.319, 9.635, 10.01], [0.396, 8.59, 7.851], [4.088, 7.032, 8.545], [5.14, 9.681, 7.016], [4.251, 5.845, 7.458], [3.737, 1.471, 12.557], [7.275, 8.313, 13.02], [8.03, 4.005, 12.507], [0.174, 7.31, 10.042], [0.73, 5.697, 11.908], [7.866, 5.01, 7.746], [4.957, 4.532, 6.82], [5.914, 10.472, 8.218], [8.282, 10.455, 9.356], [1.022, 4.642, 8.709], [4.654, 8.32, 7.755], [8.635, 1.938, 11.019], [6.506, 9.031, 10.497], [7.579, 8.41, 8.047], [7.849, 2.363, 8.485], [7.77, 2.426, 12.267], [9.134, 9.117, 5.974], [10.244, 9.855, 14.824], [1.551, 3.405, 7.797], [7.09, 4.292, 10.095], [1.189, 8.236, 9.199], [2.7, 1.793, 15.2], [10.128, 5.96, 10.716], [4.803, 7.994, 12.123], [7.139, 3.821, 8.565], [3.4, 5.847, 11.919], [9.204, 5.132, 5.603], [2.137, 4.96, 11.478], [6.347, 9.361, 5.941], [3.873, 10.435, 6.343], [2.192, 4.888, 9.826], [6.127, 8.935, 12.087], [7.524, 7.031, 5.86], [6.166, 2.269, 12.002], [2.132, 1.562, 10.484], [2.306, 0.413, 6.485], [5.726, 10.327, 12.743], [7.704, 5.474, 6.198], [7.001, 9.549, 9.041], [0.225, 5.644, 5.991], [2.143, 3.384, 6.255], [7.676, 8.526, 6.421], [5.615, 3.677, 8.036], [6.231, 4.824, 5.791], [2.024, 1.841, 5.752], [4.893, 6.62, 9.863], [10.355, 1.388, 9.185], [0.423, 7.21, 5.535], [0.58, 5.734, 7.584], [1.295, 9.807, 5.819], [1.266, 4.502, 5.426], [0.193, 8.676, 6.259], [4.783, 6.522, 11.478], [7.445, 5.075, 11.449], [8.776, 1.459, 9.494], [8.61, 6.168, 11.18], [7.89, 7.707, 14.404], [8.36, 0.825, 16.684], [5.262, 1.335, 12.969], [9.174, 6.284, 22.482], [1.793, 5.51, 18.566], [7.425, 9.037, 24.255], [5.677, 7.748, 23.875], [3.784, -0.289, 20.692], [2.179, 3.764, 22.292], [9.283, 5.35, 18.572], [3.928, 1.354, 24.314], [7.514, 2.516, 20.176], [9.08, 7.95, 18.092], [4.141, 4.188, 15.935], [9.181, 2.505, 23.88], [0.426, -0.08, 22.781], [5.682, 3.756, 22.295], [0.43, 1.354, 24.308], [6.549, 9.702, 18.243], [0.495, 9.88, 20.706], [7.55, -0.185, 20.623], [9.175, 7.749, 23.874], [6.419, 8.307, 16.792], [3.922, 9.038, 24.249], [7.426, 6.596, 24.302], [5.499, 1.154, 19.426], [4.349, 7.788, 19.998], [3.596, 2.478, 20.541], [6.002, 6.759, 17.923], [7.426, 5.165, 22.775], [9.667, 9.546, 16.833], [7.101, 7.822, 20.228], [0.44, 5.908, 16.299], [5.704, 9.383, 20.147], [0.778, 8.294, 16.907], [3.3, 1.044, 19.092], [3.924, 6.598, 24.301], [3.926, 3.793, 24.247], [2.246, 3.998, 20.003], [5.516, 3.097, 20.285], [0.422, 9.039, 24.246], [3.925, 5.167, 22.775], [8.971, 4.013, 20.064], [7.396, 5.128, 20.711], [7.43, 1.352, 24.316], [3.927, -0.08, 22.787], [0.428, 3.795, 24.243], [5.767, 6.275, 19.856], [5.68, 9.007, 22.297], [2.177, 6.286, 22.477], [5.681, 2.502, 23.882], [2.179, 1.034, 22.493], [7.988, 3.639, 15.528], [5.676, 6.28, 22.485], [0.398, 4.523, 20.655], [2.174, 9.01, 22.291], [9.179, 3.759, 22.292], [2.179, 2.506, 23.878], [5.68, 1.031, 22.5], [2.908, 9.056, 16.669], [6.827, 6.79, 15.258], [9.177, 1.035, 22.496], [7.428, -0.083, 22.788], [0.475, 7.531, 19.814], [1.465, 2.189, 19.071], [2.246, 9.62, 14.909], [2.175, 7.75, 23.871], [4.051, 5.021, 20.624], [7.548, 1.046, 18.729], [0.426, 5.169, 22.77], [7.431, 3.793, 24.25], [9.17, 9.01, 22.295], [9.164, 8.877, 20.072], [2.117, 8.641, 20.293], [0.427, 6.599, 24.297], [0.86, 0.45, 16.971], [4.19, 2.161, 16.305], [3.878, 0.465, 17.142], [9.286, 7.056, 14.082], [0.139, 6.534, 18.058], [1.032, 0.742, 14.751], [1.412, 3.605, 16.846], [9.252, 2.674, 18.413], [1.153, 1.173, 12.897], [7.531, 1.927, 15.39], [2.487, 9.591, 18.637], [6.084, 5.727, 12.01], [5.55, 1.756, 14.548], [8.011, 8.901, 15.593], [4.778, 8.806, 16.053], [9.265, -0.122, 18.751], [2.407, 5.188, 16.152], [0.316, 2.256, 17.394], [10.358, 2.1, 15.443], [6.314, 4.856, 16.602], [2.945, 6.974, 16.446], [3.713, 2.802, 18.012], [2.108, 5.404, 14.403], [6.185, 2.224, 16.861], [0.903, 7.459, 14.464], [5.842, 4.4, 18.84]]}, "notes_on_the_results": {"known_limit": "Where our DFT code holds a lanthanide's 4f shell in the core, it uses pslibrary's PAW files with an added f projector. That projector was set by agreement with VASP, so a repeat in VASP isn't wholly independent. "}, "run_times": ["melt and quench of 2 cells with the learned potential PET-MAD, 64 runs (170 atoms): 3,091 to 5,997 s each on 4 vCPUs (AMD EPYC, Intel Xeon).", "r²SCAN relaxation in our DFT code, 128 runs (170 atoms): 136 to 836 s each on 16 vCPUs (AMD EPYC, Intel Xeon).", "HSE06 single point in our DFT code, 4 runs (170 atoms): 491 to 578 s each on 16 vCPUs (AMD EPYC)."]}